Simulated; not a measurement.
{"formula": "Ba2CdNpO6", "space_group": "P2_1/c", "property": "magnetic ground state among collinear orders", "method": {"name": "r²SCAN", "program": "dft", "known_error": "On compounds of Ce, Yb and the actinides in our tests, it told rightly whether a magnet has a net moment or is an antiferromagnet in 29 of 41, and gave moments to 30 of 43 that have no magnetic order."}, "notes": ["The moments are spins alone, and a site's is that within a sphere whose radius is about 0.4 of its atom's shortest bond.", "A label such as O1 counts that element's sites, in the structure's order.", "The values with spin–orbit coupling rest on a further run, with no atom moved and the spins started along c. All the others leave it out. A small change in an actinide's spin doesn't show that the coupling matters little.", "A partly filled 5f shell has several states in r²SCAN, and a calculation can end in one that is up to 0.1 eV per atom above the lowest, with another gap and another ranking of the magnetic orders.", "The moments on neptunium are the spins alone, without the orbital moment, which opposes the spin and is usually as large or larger. The real moments on neptunium, and their order, may be quite different, or they may vanish.", "r²SCAN puts the filled 5f levels of neptunium too high and the empty ones too low, so the real gap may be much wider than r²SCAN's, as it was by 1.5 to 2 eV in our tests of three dioxides.", "With spin–orbit coupling a gap in r²SCAN is usually too narrow, so it needn't be nearer the real one than the gap without."], "caution": "Some of these results are doubtful; see the notes after them.", "structure": {"cell": {"a": 6.121, "b": 6.059, "c": 10.522, "beta": 125.47}, "sites": [["Ba", "4e", 0.2531, 0.0111, 0.7494], ["Cd", "2a", 0, 0, 0], ["Np", "2d", 0.5, 0, 0.5], ["O", "4e", 0.2016, 0.0061, 0.2636], ["O", "4e", 0.2812, 0.7226, 0.0323], ["O", "4e", 0.3133, 0.2463, 0.0336]], "relaxed_in": "r²SCAN", "starting_structure": "a calculated one from the Alexandria database"}, "values": {"magnetic_order": "antiferromagnetic", "kind_of_order_is_decided_in_this_method": true, "net_moment_μB_per_formula_unit": 0.0, "site_moments_μB": {"Np": [1.02, -1.02], "O1": [0.04, -0.04], "O2": [0.04, -0.04], "O3": [0.04, -0.04]}, "with_spin_orbit": {"sizes_of_spin_moments_μB": {"Np": 0.95}}, "without_it_on_the_same_k_points": {"sizes_of_spin_moments_μB": {"Np": 1.02}}, "list_of_orders": [{"order": "spins opposed in 3/5 of the Np–Np pairs at 6.07 Å and all at 6.12 Å", "energy_meV_per_magnetic_atom": -2.2}, {"order": "the ground state's order (spins opposed in 4/5 of the Np–Np pairs at 6.07 Å and none at 6.12 Å)", "energy_meV_per_magnetic_atom": -2.0}, {"order": "spins opposed in 3/5 of the Np–Np pairs at 6.07 Å and none at 6.12 Å", "energy_meV_per_magnetic_atom": -1.7}, {"order": "spins opposed in 2/5 of the Np–Np pairs at 6.07 Å and all at 6.12 Å", "energy_meV_per_magnetic_atom": -1.5}, {"order": "parallel spins", "energy_meV_per_magnetic_atom": 0}]}, "ground_state": {"method": "r²SCAN", "program": "dft", "energy_above_hull_meV_per_atom": 0}, "notes_on_the_results": {"notes": ["By their coarse meshes of k-points, the list's energies can be several meV off.", "Spins are opposed in 4/5 of the Np–Np pairs at 6.07 Å and in none at 6.12 Å. The spins form alternating (001) layers, 4.3 Å apart. With its spins parallel, the net moment is 1.00 μB per formula unit, which counts the spin outside the spheres too.", "This is the lowest state found from nine collinear starts. The list's distances and energies, per Np, are from rougher runs with fewer k-points, on the structure relaxed from parallel spins. With the full k-points, and relaxed only where that promised a gain, this state lies 2.0 meV per Np below parallel spins. Relaxing this order promised next to no gain, so its structure is the one to which the parallel start relaxed. The order that is lowest in the list has no final run to set against this one, so the pattern of the opposed spins is in doubt. The list leaves out further states, from −1.0 up."]}}